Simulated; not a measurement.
{"formula": "Rb2PdI6", "space_group": "Fm-3m", "property": "phonon spectrum", "method": {"name": "harmonic phonons by finite displacements in r²SCAN+rVV10", "program": "Our DFT code for the forces and phonopy 4.13 for the interpolation, with our own scripts for the force constants and sums", "known_error": "In our tests of r²SCAN, 11 of 136 crystals with a measured structure had an imaginary mode, and in 7 crystals whose lowest mode was at 20i to 73i cm⁻¹, VASP's lay within 9 cm⁻¹ of it."}, "notes": ["The force constants are from frozen waves at 3 distinct wavevectors, on a superlattice that is at least 15 Å across. The softest waves were calculated again with more k-points.", "The electrons are smeared by 0.15 eV, which weakens any anomaly that comes from the Fermi surface.", "The zone's boundary is listed only where a wave doubles the cell.", "In a metal an imaginary mode can depend on the functional: in our test on a compound without moments, one of about 70i cm⁻¹ in r²SCAN was a real 75 in PBEsol.", "The k-points can move a metal's low modes far: in our tests a denser mesh raised one by half in one metal, and made a large imaginary one real in another.", "The dispersion's lines are in the reciprocal axes of the conventional cell, and run from Γ up to the wave that doubles the primitive cell. A point with * is interpolated, which is least sure for the lowest branches, and can make a real mode imaginary.", "A negative frequency is an imaginary one.", "The values leave out spin–orbit coupling."], "caution": "Some of these results are doubtful; see the notes after them.", "structure": {"cell": {"a": 11.13}, "sites": [["Rb", "8c", 0.25, 0.25, 0.25], ["Pd", "4a", 0, 0, 0], ["I", "24e", 0.2423, 0, 0]], "relaxed_in": "r²SCAN+rVV10", "starting_structure": "a measured one from the Crystallography Open Database"}, "values": {"has_imaginary_modes": true, "most_imaginary_frequency_cm-1": -14, "most_imaginary_at": "Γ", "highest_frequency_cm-1": 203, "optical_frequencies_at_gamma_cm-1": [-14, -14, -14, 47, 47, 47, 52, 52, 52, 56, 56, 56, 78, 78, 78, 89, 89, 89, 112, 112, 139, 203, 203, 203], "frequencies_at_zone_boundary_cm-1": {"X": [-12, 31, 31, 31, 31, 43, 48, 48, 50, 51, 51, 53, 59, 62, 62, 66, 66, 76, 87, 87, 88, 113, 115, 133, 189, 196, 196], "L": [19, 19, 22, 22, 23, 46, 47, 49, 49, 50, 50, 54, 56, 61, 61, 71, 72, 72, 83, 83, 97, 115, 115, 135, 193, 193, 203]}, "dispersion_cm-1": {"(ζ, 0, 0)": {"ζ = 0": [-14, -14, -14, 0, 0, 0, 47, 47, 47, 52, 52, 52, 56, 56, 56, 78, 78, 78, 89, 89, 89, 112, 112, 139, 203, 203, 203], "ζ = 1/2*": [-13, 20, 20, 20, 20, 29, 48, 48, 48, 52, 52, 55, 56, 58, 58, 74, 74, 77, 87, 88, 88, 113, 113, 137, 197, 200, 200], "ζ = 1": [-12, 31, 31, 31, 31, 43, 48, 48, 50, 51, 51, 53, 59, 62, 62, 66, 66, 76, 87, 87, 88, 113, 115, 133, 189, 196, 196]}, "(ζ, ζ, 0)": {"ζ = 0": [-14, -14, -14, 0, 0, 0, 47, 47, 47, 52, 52, 52, 56, 56, 56, 78, 78, 78, 89, 89, 89, 112, 112, 139, 203, 203, 203], "ζ = 1/2*": [17, 19, 20, 24, 28, 38, 46, 49, 51, 52, 52, 54, 56, 56, 63, 72, 72, 74, 82, 88, 92, 114, 114, 135, 193, 196, 200], "ζ = 1": [-12, 31, 31, 31, 31, 43, 48, 48, 50, 51, 51, 53, 59, 62, 62, 66, 66, 76, 87, 87, 88, 113, 115, 133, 189, 196, 196]}, "(ζ, ζ, ζ)": {"ζ = 0": [-14, -14, -14, 0, 0, 0, 47, 47, 47, 52, 52, 52, 56, 56, 56, 78, 78, 78, 89, 89, 89, 112, 112, 139, 203, 203, 203], "ζ = 1/4*": [10, 11, 11, 13, 13, 30, 47, 47, 50, 52, 52, 53, 55, 58, 58, 75, 76, 76, 86, 86, 93, 113, 113, 137, 198, 198, 203], "ζ = 1/2": [19, 19, 22, 22, 23, 46, 47, 49, 49, 50, 50, 54, 56, 61, 61, 71, 72, 72, 83, 83, 97, 115, 115, 135, 193, 193, 203]}}, "density_of_states": {"bin_width_cm-1": 20, "percent_of_modes": [6, 13, 30, 15, 11, 7, 4, 0, 0, 9, 2], "percent_imaginary": 1.1}, "mean_frequency_cm-1": null, "zero_point_energy_meV_per_atom": null, "vibrational_entropy_J_per_K_mol_atoms": null, "isochoric_heat_capacity_J_per_K_mol_atoms": null}, "ground_state": {"method": "r²SCAN+rVV10", "program": "our DFT code", "energy_above_hull_meV_per_atom": 0, "magnetic_order": "none"}, "notes_on_the_results": {"notes": ["There are imaginary modes at 2 of the 3 wavevectors that were calculated. The lowest calculated mode is 14i cm⁻¹ at Γ. It has 100% of its kinetic energy on I. I moves furthest. So the crystal, as calculated, would probably distort at 0 K, unless zero-point motion prevents it. Heat can make such a structure stable, which harmonic phonons can't show.", "The sums over the modes don't count as values, since they need every mode to be real. With every imaginary mode, which is 1.1% of all, taken as a real one of the same size, the sums over the zone give a mean frequency of 76 cm⁻¹, a zero-point energy of 14.1 meV per atom, and at 298 K an entropy of 56.0 and a heat capacity of 24.5 J/(K·mol of atoms). The lowest gap in the spectrum runs from 97 to 112 cm⁻¹.", "It's calculated as a metal, without LO–TO splitting, so if the real crystal has a gap, the top of each band of modes may be too low.", "The remaining notes are on the crystal's structure and ground state.", "The ground state's bands, in r²SCAN+rVV10, touch or overlap only slightly, and that functional can close a real gap.", "Spin–orbit coupling takes the ground state's density of states at the Fermi level from 0.16 to 0.08 per eV per atom."]}, "run_times": {"this_property": ["Our DFT code, r²SCAN+rVV10 single point (9 atoms, 8×8×8 k-mesh): 51 s on 4 vCPUs (Intel Xeon).", "Our DFT code, r²SCAN+rVV10 single point, 23 runs: from 29 s (9 atoms, 12×12×12 k-mesh) to 15 min (18 atoms, 864 k-points) on 16 vCPUs, summing to 2.0 h.", "phonopy, phonon spectrum and thermal properties from given force constants (9 atoms): 1 s on 4 vCPUs (AMD EPYC).", "phonopy, phonon density of states from given force constants (9 atoms): 1 s on 4 vCPUs (AMD EPYC).", "phonopy, phonon dispersion from given force constants (9 atoms): 2 s on 4 vCPUs (AMD EPYC).", "Together these used 32 vCPU-hours."]}}